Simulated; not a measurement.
{"formula": "HfTiSi", "space_group": "P-62m", "property": "Bader charges", "method": {"name": "r²SCAN, with Bader's analysis of the density", "program": "our DFT code", "known_error": "In our tests on over 100 crystals, our DFT code's and VASP's mean charges of an element differed by 0.01 e in the median, and by about 0.3 e at most, in perchlorates, where our DFT code's match a calculation with all the electrons."}, "notes": ["Sites are numbered by element in the order of the structure's list, and are given only where an element's atoms differ by 0.05 e or more.", "A Bader charge is not an oxidation state: in a salt it's usually smaller, and in an alloy it also counts how the atoms share the space.", "Our own script averages the atoms' charges, and gives any maximum of the density on a bond between two like atoms of a non-metal or metalloid to those atoms.", "Electrons between the atoms, as in an electride, count as an atom's unless the density has a maximum there.", "The values leave out spin–orbit coupling."], "values": {"mean_charges_e": {"Hf": 1.17, "Ti": 1.02, "Si": -2.19}, "charges_of_unlike_sites_e": {"Si1": -2.34, "Si2": -2.12}, "mean_basin_volumes_Å3": {"Hf": 16.0, "Ti": 11.8, "Si": 23.5}}, "structure": {"cell": {"a": 6.982, "c": 3.646}, "sites": [["Hf", "3f", 0.4058, 0, 0], ["Ti", "3g", 0.7506, 0, 0.5], ["Si", "1a", 0, 0, 0], ["Si", "2d", "1/3", "2/3", 0.5]], "relaxed_in": "r²SCAN", "starting_structure": "a calculated one from the Open Quantum Materials Database"}, "ground_state": {"method": "r²SCAN", "program": "our DFT code", "energy_above_hull_meV_per_atom": 0, "magnetic_order": "none"}, "run_times": {"this_property": ["Our DFT code, r²SCAN single point with Bader charges (9 atoms, 686 k-points): 40 s on 4 vCPUs (AMD EPYC)."]}}